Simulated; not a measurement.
{"formula": "V8C7", "space_group": "P4_332", "property": "dilute substitutional solute", "of": {"solute": "Al"}, "method": {"name": "r²SCAN supercell, relaxed in a fixed cell and corrected for its strain", "program": "dft", "known_error": "In pure non-magnetic metals, plain r²SCAN missed 22 measured heats of solution by 0.13 eV on average and up to 0.5, 32 changes of volume by 0.6 Å³ and up to 3.8, with transition metals' the worst, and 18 bindings with a vacancy by 0.07 eV and up to 0.2, and all three heats at saturation were 0.3 to 0.7 eV too high; no compound was checked."}, "notes": ["One atom of Al took the place of one of V or C in a supercell of 60 atoms that repeats every 8.3 Å, and the atoms were relaxed in the fixed cell. Each of five unlike sites was calculated.", "An element's sites are numbered in the order in which the structure lists them."], "caution": "Some of these results are doubtful; see the notes after them.", "structure": {"cell": {"a": 8.3}, "sites": [["V", "8c", 0.3783, 0.3783, 0.3783], ["V", "24e", 0.1051, 0.1312, 0.8779], ["C", "4a", 0.125, 0.125, 0.125], ["C", "12d", 0.125, 0.3742, 0.8758], ["C", "12d", 0.125, 0.6293, 0.6207]], "relaxed_in": "r²SCAN", "starting_structure": "a calculated one from the Materials Project"}, "values": {"replaces": "V", "site": ["V", "8c", 0.3783, 0.3783, 0.3783], "heat_of_solution_from_its_element_eV": 0.68, "chemical_potential_of_the_replaced_atom_for_that_heat_from_its_element_eV": -1.21, "heat_of_solution_at_saturation_eV": 1.07, "change_of_volume_Å3_per_solute_atom": 0.9}, "ground_state": {"method": "r²SCAN", "program": "dft", "energy_above_hull_meV_per_atom": 3, "magnetic_order": "none"}, "notes_on_the_results": {"notes": ["Its heat of solution on V1 is 0.68 eV, counted from fcc Al (space group Fm-3m). That is for the growth of the host that favours the solute most, with a chemical potential, counted from the element at 0 K, of −1.21 eV for V, in equilibrium with elemental C and solid V₆C₅ from the Materials Project. The heat would be 0.78 eV on V2, 5.02 eV on C3, 5.43 eV on C1 and 5.45 eV on C2, in the growth that favours each. At saturation the heat on V1 is 1.07 eV, with chemical potentials, counted from the elements at 0 K, of −0.39 eV for Al and −1.21 eV for V, in equilibrium with elemental C, solid V₆C₅ from the Materials Project and solid Al₄C₃ from the Materials Project. The higher the heat at saturation, the less dissolves.", "With the Al on V1, relaxing moves the nearest atoms: 6 C by under 0.01 Å. The Al stays on the site, and as nearest neighbours has 6 C at 2.06 to 2.14 Å. By the cell's stress and the host's bulk modulus, each atom of Al would swell the crystal by 0.9 Å³, or 10% of a mean atom's volume. This state has no moments, and no run started with one on the solute.", "On V2 the Al would change the volume by +0.4 Å³, and has 5 C at 2.03 to 2.10 Å. On C3 it would change the volume by +7.8 Å³, ends 0.73 Å off the site, and has 2 C at 2.20 Å and 6 V at 2.24 to 2.57 Å. On C1 it would change the volume by +11.6 Å³, and has 6 V at 2.25 Å. On C2 it would change the volume by +11.2 Å³, and has 6 V at 2.22 to 2.28 Å.", "No site between the atoms was calculated. Each cell was relaxed again after the Al had been pushed 0.3 Å off its place, so that no symmetry could hold it. That lowered the cell's energy by 0.37 eV for the lone Al on C3, and the results above are for that form. A lower form may still have been missed. Zero-point motion and the entropy of vibrations are left out."]}, "run_times": {"this_property": ["Choice of a supercell: 2 s on 16 vCPUs (AMD EPYC).", "r²SCAN single point (60 atoms, 256 k-points): 39 s on 16 vCPUs (AMD EPYC).", "r²SCAN single point, 14 runs (60 atoms): from 28 s to 3.4 min (both of those: 256 k-points) on 16 vCPUs (AMD EPYC), summing to 20 min.", "r²SCAN relaxation in a fixed cell, 16 runs (60 atoms, 32 k-points): from 20 s (4 steps) to 1.7 min (10 steps) on 16 vCPUs (AMD EPYC), summing to 12 min.", "Together these used 8.6 vCPU-hours.", "Its runs, timed or not, include those on the perfect crystal, but not any shared ones behind its elements' energies and its competing phases."]}}